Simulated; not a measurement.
{"formula": "Ta3Pd7Au2", "space_group": "I4/mmm", "property": "optical response and colour of a metal", "method": {"name": "r²SCAN", "program": "dft", "known_error": "In our tests on 21 metals, its reflectance near 633 nm missed the measured one by 4 percentage points in the median, but by 19 to 28 in copper, TiN and AuAl₂, and in an earlier test by 38 in VN."}, "notes": ["The spectrum is that of independent particles, without local fields or spin–orbit coupling. The free electrons' damping isn't calculated, but taken as 0.1 eV. The transitions between bands are smeared by 0.1 eV, and their lifetimes, which would smooth peaks and dips, are left out.", "A reflectance is a flat surface's at normal incidence, and the colour is that of its mirror reflection in daylight. They and ε are means over polarisations. The film is free-standing and has that mean ε, and the sunlight is AM1.5G. The sphere is far smaller than the wavelength, and a value for a range is a mean over photon energy.", "The lowest plasmon is taken as the first energy at which ε₁ rises through zero with an ε₂ under 2, or under 5 if that zero is sharp. The strongest peak of energy loss can lie far higher. Over 8 eV ε₁ often grazes zero, so the plasmon can be many eV wide, and another zero could have counted. Its energy hasn't been tested against measurement."], "structure": {"cell": {"a": 3.938, "c": 24.121}, "sites": [["Ta", "2a", 0, 0, 0], ["Ta", "4e", 0, 0, 0.3344], ["Pd", "2b", 0, 0, 0.5], ["Pd", "4d", 0, 0.5, 0.25], ["Pd", "8g", 0, 0.5, 0.082], ["Au", "4e", 0, 0, 0.1662]], "relaxed_in": "r²SCAN", "starting_structure": "a calculated one, made by putting other elements into a structure from the Materials Project or the Crystallography Open Database and relaxing it with the learned potential PET-OMat"}, "values": {"unscreened_plasma_energy_of_free_electrons_eV": 3.97, "least_unscreened_plasma_energy_over_polarisations_eV": 2.55, "polarisation_of_plasmon_and_onset": "across c", "lowest_plasmon_eV": 21.2, "interband_onset_eV": null, "reflectance_percent": {"450 nm": 54, "550 nm": 53, "633 nm": 53, "650 nm": 52}, "permittivity_at_633_nm": {"ε1": 17, "ε2": 25}, "interband_ε2": {"0.5 eV": 24, "0.75 eV": 19, "1 eV": 16, "1.25 eV": 17, "1.5 eV": 18, "2 eV": 25, "3 eV": 26, "5 eV": 9.9}, "colour_CIELAB": {"L*": 78, "a*": -1, "b*": 0, "C*": 1}, "sunlight_absorbed_by_an_opaque_piece_percent": 47, "daylight_through_a_10_nm_film_percent": 16, "width_of_hyperbolic_range_eV": 0.0, "absorption_of_a_small_sphere_in_water_um2_per_um3": {"400 to 700 nm": 7.8, "700 to 1350 nm": 3.8}, "mean_interband_ε2_from_800_to_2500_nm": 18}, "ground_state": {"method": "r²SCAN", "program": "dft", "energy_above_hull_meV_per_atom": 22, "magnetic_order": "none"}, "notes_on_the_results": {"notes": ["The free electrons' plasma energy is 3.97 eV (4.5 across c and 2.5 along c). The plasmon is given for light polarised across c, where the crystal conducts best. That polarisation's ε₁ first rises through zero at 0.82 eV, but with an ε₂ of 23 that is too damped to count as a plasmon. The lowest zero that is sharp, or has little loss, is the plasmon at 21.20 eV.", "Up to 8 eV, the mean ε₂ of the transitions between bands has a local peak of 27 at 2.4 eV. For light polarised across c, the ε₂ of the transitions between bands is already over 1 at 0.3 eV, the lowest energy that is looked at, so no onset is given. A clear window, in which it stays under 1 just above the plasmon, is looked for only where the plasmon lies under 5 eV.", "Between 0.5 and 5 eV, a small sphere of it in water absorbs with its most prominent peak at 0.88 eV, where its cross-section for each volume is 4.6 μm² per μm³ and ε is 2.8 + 12i for the polarisation that absorbs most. By 5 eV that cross-section has risen further, to 55. The sphere's plasmon needs ε₁ near −3.5 and a small ε₂.", "From 3.35 eV to 3.82 eV, ε₁ is negative for one polarisation and positive for another. But to count as hyperbolic it has to be larger in size than ε₂ in both, and no such range is 0.05 eV wide. Within that stretch it comes nearest at 3.63 eV, where ε is −4.0 + 23i across c and 4.8 + 27i along c."]}, "run_times": {"this_property": ["r²SCAN single point with independent-particle optics (12 atoms, 324 k-points, 162-point k-mesh for the optics, 211 bands, k·p interpolation between the k-points): 2.1 min on 4 vCPUs (AMD EPYC)."]}}